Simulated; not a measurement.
{"step": "ring-C5* → CCCCC*", "abbreviations": {"ring-C5": "a ring of bare carbon atoms, C5"}, "face": "Ir(111)", "about": "Part of a survey of atoms and small clusters of C, B, Si and P, some with N or O, which a precursor or co-reactant might leave in the thermal atomic layer deposition of Ir on itself. The slab was cut from the crystal at rev-vdW-DF2's lattice (a = 3.859 Å), and is 11.1 Å thick, with its lowest 67% of atoms held. In rev-vdW-DF2's tests of this slab with Cl, CO and an adatom, a finer k-mesh than the energies' moved an energy of adsorption by up to 0.02 eV (1.0%), a wider cell (where the site was the same) by 0.05 eV (2.3%), and more held layers by 0.06 eV (2.9%), where the percentages are of those energies' mean size.", "method": "Plane-wave PAW DFT in our DFT code. rev-vdW-DF2 made the structures and vibrations, from starts that learned potentials proposed, and r²SCAN+rVV10, optB88-vdW and RPBE are single points on those structures. optB88-vdW is close kin to rev-vdW-DF2, so their agreement shows little, and RPBE has no dispersion, so it binds large fragments too weakly. A star marks what is adsorbed. Each fragment is alone in its cell on a clean face, where a film that grows is crowded and rough. Energies are electronic, with no zero-point energy unless they say so. The slab is Ir96, with its lowest 64 atoms held, in a cell of 1.03 nm² by 25 Å, with a dipole correction. Its k-mesh is 2×2 shifted for structures and 3×3 shifted for energies, which are extrapolated from a Gaussian smearing of 0.2 eV. Each energy had a search for lower electronic states. rev-vdW-DF2's also tested for a magnet, and the other methods have spin only where it found one. Wavenumbers are with the slab held still, so by the reduced mass the stretch of a bond to one of its atoms is too low, by up to about half where that atom is much the lighter. Reactants and products are each at their lowest found, and apart, from runs that aren't among those timed here. Atoms count as bonded within 1.22 times the sum of their covalent radii plus 0.1 Å, and hollows of different stacking aren't told apart.", "search": "The learned potential PET-MAD began 18 scans and 40 guesses with the bonds half made, and refined the lowest, which it also tried at 24 other places. Another learned potential climbed from 32 copies of the lowest tops. DFT tried 1 of the lowest paths, and a lower one may exist. Moves between sites and conformers are taken to be faster than the step. One calculator jumped between all these structures, which is the likely cause of any warning on its trajectory's energy.", "known_errors": ["Against 15 barriers of small molecules on Ru, Rh, Ir and NiAl, derived from measurements (three are those of functionals that match molecular beams, one of them RPBE), the mean absolute error was 0.41 eV (46% of the mean size) in rev-vdW-DF2, 0.50 (55%) in r²SCAN+rVV10, 0.35 (39%) in optB88-vdW and 0.16 (18%) in RPBE. On average rev-vdW-DF2 put the 7 from the gas 0.56 eV (77%) too low, the 5 splittings on the surface 0.29 eV (31%) too low and the 3 recombinations 0.28 eV (22%) too high. In rev-vdW-DF2, 29 differences between them of over 0.2 eV (0.87 on average) were 58% off, and 86% had the right sign. So rev-vdW-DF2 missed our pass mark (0.2 eV and 25%, with differences under 50% off and 85% right in sign). RPBE met it. Trends between faces are barely tested. No measured case had a halogen, a precursor or a large ligand, or was on Mo or a silicide.", "No measured case had B, Si, P, a bare cluster or a C–C scission, and the error in an energy of formation grows with each atom.", "A random 162 steps were searched again on PET-MAD alone, about three times as hard and from another seed. In rev-vdW-DF2 its top was over 0.1 eV lower (about 14% of a typical barrier) in 24, and that much higher in 11. Only 10 of the lower ones were converged saddles that lead to the products, and those were at most 0.5 eV lower.", "As a test of the program alone, VASP made r²SCAN+rVV10 single points on the same structures for 1099 steps of smaller fragments without spin. Its barriers differed from our DFT code's by a mean 0.004 eV (0.6% of their mean size), and by at most 0.03."], "outcome": "The top is a saddle that was converged on DFT's forces, with a negative curvature along its mode. DFT relaxations from its two sides gave the structures before and after it. Those could stop at 0.05 eV/Å, so either may be a shelf and no true minimum.", "top_above_the_reactants_eV": {"rev-vdW-DF2": 0.2, "r²SCAN+rVV10": 0.19, "optB88-vdW": 0.18, "RPBE": 0.2, "range": "0.02 eV, 10% of their mean size (0.02 eV without RPBE)"}, "reaction_energy_eV": {"rev-vdW-DF2": -1.34, "r²SCAN+rVV10": -1.33, "optB88-vdW": -1.55, "RPBE": -1.44, "range": "0.22 eV, 16% of their mean size (0.22 eV without RPBE)", "signs": "agree"}, "rates": {"about": "By transition-state theory, at kT/h over the highest in free energy of the top and the two sides, with no tunnelling, diffusion or count of equivalent paths. Where two fragments meet, a constant is per site, and is to be multiplied by both coverages. The adsorbate's atoms vibrate harmonically on a rigid slab, with imaginary modes and those under 50 cm⁻¹ raised to that, which understates the entropy of what is loosely bound.", "°C": [200, 300, 400], "forward": {"rev-vdW-DF2_zero_point_change_to_the_top_eV": -0.04, "rev-vdW-DF2_prefactor_over_the_top_at_300_°C_per_s": "1.0e+13", "log10_rate_constant_per_s": {"rev-vdW-DF2": [11.3, 11.6, 11.9], "r²SCAN+rVV10": [11.3, 11.7, 11.9], "optB88-vdW": [11.5, 11.8, 12.0], "RPBE": [11.2, 11.6, 11.9], "range": [0.3, 0.2, 0.1], "range_without_RPBE": [0.2, 0.2, 0.1]}}, "backward": {"rev-vdW-DF2_zero_point_change_to_the_top_eV": 0.01, "rev-vdW-DF2_prefactor_over_the_top_at_300_°C_per_s": "3.6e+11", "log10_rate_constant_per_s": {"rev-vdW-DF2": [-4.8, -2.0, -0.1], "r²SCAN+rVV10": [-4.7, -1.9, 0.0], "optB88-vdW": [-6.9, -3.7, -1.5], "RPBE": [-5.9, -2.9, -0.8], "range": [2.2, 1.8, 1.5], "range_without_RPBE": [2.2, 1.8, 1.5]}}}, "in_rev-vdW-DF2": {"apart": {"ring-C5*": "C to 2 Ir (×5)", "CCCCC*": "C to 3 Ir (×2); C to 1 Ir (×2)"}, "along_the_path": {"before": {"eV_against_the_top_on_the_structures_mesh": -0.18, "parting_C1–C2_Å": 1.6, "bonded": "C to 2 Ir (×5)"}, "top": {"eV_against_the_top_on_the_structures_mesh": 0.0, "parting_C1–C2_Å": 2.06, "bonded": "C to 2 Ir (×5)"}, "after": {"eV_against_the_top_on_the_structures_mesh": -1.12, "parting_C1–C2_Å": 3.61, "bonded": "C to 3 Ir (×2); C to 2 Ir (×3)"}}, "at_the_top": {"bonds_to_the_slab_Å": {"C1–Ir(s)": [2.1, 2.13], "C2–Ir(s)": [2.09, 2.13], "C3–Ir(s)": [2.07, 2.19], "C4–Ir(s)": [2.02, 2.23], "C5–Ir(s)": [2.06, 2.19]}, "own_bonds_Å": {"C2–C3": 1.46, "C3–C4": 1.46, "C1–C5": 1.45, "C4–C5": 1.47}, "bader_charge_e": -1.03, "bader_charges_e": {"C1": -0.25, "C2": -0.26, "C3": -0.18, "C4": -0.17, "C5": -0.19}, "work_function_eV": {"clean": 5.75, "with_it": 5.72}, "d_band_centre_of_the_bonded_atoms_when_clean_eV": -2.13, "largest_move_of_a_slab_atom_Å": 0.17, "wavenumbers_cm-1": "305i 276 292 340 476 489 518 540 591 661 791 959 998 1075 1116", "structure_Å": "C1 0.00 0.00 1.63; C2 -1.79 1.02 1.63; C3 -1.23 2.36 1.63; C4 0.22 2.45 1.61; C5 0.88 1.15 1.62; Ir(s) 0.77 -1.27 0.15; Ir(s) -0.52 1.18 -0.06; Ir(s) -3.27 1.06 0.15; Ir(s) -1.96 3.56 0.11; Ir(s) 0.88 3.62 0.09; Ir(s) 2.29 1.09 0.12"}}, "run_times": ["a search for a fragment's poses with the learned potential PET-MAD (101 atoms): 503 s on 16 vCPUs (AMD EPYC).", "a search for a step's saddles with the learned potential PET-MAD (101 atoms): 928 s on 16 vCPUs (AMD EPYC).", "rev-vdW-DF2 search for a saddle and its ends in our DFT code, with the learned potential PET-MAD choosing the steps (101 atoms): 2,181 s on 16 vCPUs (Intel Xeon).", "rev-vdW-DF2 relaxation of a slab in our DFT code (96 atoms): 58 s on 16 vCPUs (AMD EPYC).", "rev-vdW-DF2 single point on a slab in our DFT code, with a search for lower electronic states, 3 runs (96 to 101 atoms): 31 to 459 s each on 16 vCPUs (AMD EPYC).", "r²SCAN+rVV10 single point on a slab in our DFT code, with a search for lower electronic states, 2 runs (96 to 101 atoms): 200 to 282 s each on 16 vCPUs (AMD EPYC).", "optB88-vdW single point on a slab in our DFT code, with a search for lower electronic states, 2 runs (96 to 101 atoms): 49 to 148 s each on 16 vCPUs (AMD EPYC, Intel Xeon).", "RPBE single point on a slab in our DFT code, with a search for lower electronic states, 2 runs (96 to 101 atoms): 59 to 211 s each on 16 vCPUs (AMD EPYC, Intel Xeon).", "searches for saddles and their ends with a learned potential, and not DFT (101 atoms): 17 s on one shared H100.", "rev-vdW-DF2 force constants of an adsorbate by finite differences in our DFT code (101 atoms): 948 s on 16 vCPUs (AMD EPYC)."]}